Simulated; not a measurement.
{"formula": "CsVO2(SeO3)", "space_group": "P2_1", "property": "spin–orbit splittings at the band edges", "method": {"name": "r²SCAN with spin–orbit coupling", "program": "dft", "known_error": "In our tests on 11 semiconductors with no atom heavier than tellurium, r²SCAN's split-off energies were typically 5% under the measured ones (in Carrier and Wei, arXiv:cond-mat/0403409), while its gaps are usually too narrow, and its spin splittings have had only one test against measurement (Sakano et al., arXiv:1205.3005)."}, "notes": ["The bands, and so the gap, were made self-consistent with spin–orbit coupling, with no atom moved.", "Coordinates of k are in the reciprocal axes of the conventional cell.", "The remaining notes are on the crystal's structure and ground state.", "In a chromate or an alkali metal's vanadate, the gap in r²SCAN can be too wide, as four were by 15 to 23% in our tests."], "structure": {"cell": {"a": 7.916, "b": 7.909, "c": 9.495, "beta": 92.67}, "sites": [["Cs", "2a", 0.0924, 0, 0.1338], ["Cs", "2a", 0.3779, 0.2345, 0.6089], ["V", "2a", 0.0802, 0.5425, 0.2691], ["V", "2a", 0.4291, 0.6758, 0.7643], ["Se", "2a", 0.1191, 0.7435, 0.5533], ["Se", "2a", 0.3823, 0.4643, 0.0715], ["O", "2a", 0.0043, 0.1035, 0.5428], ["O", "2a", 0.0282, 0.3092, 0.334], ["O", "2a", 0.0668, 0.1341, 0.8275], ["O", "2a", 0.1872, 0.4048, 0.1267], ["O", "2a", 0.2233, 0.5982, 0.6616], ["O", "2a", 0.2422, 0.6715, 0.2896], ["O", "2a", 0.3301, 0.5034, 0.9002], ["O", "2a", 0.4189, 0.8626, 0.6876], ["O", "2a", 0.4224, 0.0715, 0.3083], ["O", "2a", 0.4727, 0.2658, 0.0587]], "relaxed_in": "r²SCAN", "starting_structure": "a calculated one from the Materials Project"}, "values": {"r²SCAN_gap_without_the_coupling_eV": 3.36, "r²SCAN_gap_with_the_coupling_eV": 3.36, "valence_top_at": "zone-boundary point k = (0.5, 0, −0.5)", "conduction_bottom_at": "zone-boundary point k = (0.5, 0, 0)", "valence_spin_splitting_meV": 0, "valence_spin_splitting_coefficient_α_eV_Å": "under 0.05", "conduction_spin_splitting_meV": 0, "conduction_spin_splitting_coefficient_α_eV_Å": "under 0.05"}, "ground_state": {"method": "r²SCAN", "program": "dft", "energy_above_hull_meV_per_atom": 0, "magnetic_order": "none"}, "notes_on_the_results": {"notes": ["Without the coupling, neither edge is a threefold level that lies clear of the other bands, so no split-off energy is given.", "Spins at the valence edge: the band's two branches lie within 1 meV of each other. Near the zone-boundary point k = (0.5, 0, −0.5) they have no splitting that is linear in k, or one with a coefficient under 0.05 eV Å. The fit gives about 0.027, which is too small to be resolved here.", "Spins at the conduction edge: the band's two branches lie within 1 meV of each other. Near the zone-boundary point k = (0.5, 0, 0) they have no splitting that is linear in k, or one with a coefficient under 0.05 eV Å. The fit gives about 0.042, which is too small to be resolved here."]}, "run_times": {"this_property": ["r²SCAN+SOC single point with band energies (32 atoms, 3×3×3 k-mesh, with a search for the band edges over many further k-points): 2.9 min on 16 vCPUs (AMD EPYC)."]}}